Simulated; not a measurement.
{"material": "amorphous SiO₂/largely crystalline HfO₂ with an oxide layer of 75% Nb and 25% Be", "family": "dipole layers between amorphous silica and largely crystalline hafnia", "design": {"dopant": "Nb", "codopant": "Be", "share": 25}, "added_cations_1e14_per_cm2": {"Be": 1.81, "Nb": 5.44}, "method": "Learned potentials made this structure. NEP89 quenched the two films, and PET-MAD relaxed them, and then, with every mass set to 25 u, melted the middle of the stack at 5000 K, held it at 3200 K for 4.5 ps, cooled it to 1400 K in 9 ps and then to 100 K, and relaxed it. r²SCAN at 500 eV (PAW, Γ point, dipole correction) then relaxed it for up to 12 steps, towards 0.12 eV/Å. Atoms tagged 0 stayed where the potentials put them, and those tagged 2 moved as one body. The undoped stacks' and crystalline oxides' values were calculated beforehand in the DFT code, with the same PAW files. A threshold shift is the vacuum step of a blank, which is the same stack with a layer of HfO₂, less this stack's.", "check_against_measurements": "This method missed its check: for six elements, differences between mean shifts were 0.32 V off, where 0.25 was allowed and predicting no change gives 0.44. That supports a large change's direction, and not its size. The other quantities are unchecked. No measured shift was compared for Be. No measured shift was compared for Nb.", "limits": "There is no silicon channel, gate metal or fixed charge, and the layer was put at the interface by hand. The potentials have no explicit long-range electrostatics. PET-MAD's energies favour large dipoles more than r²SCAN's do, so it probably exaggerates differences between layers. The slab's free faces can set its gap. The melt's height is fixed by an assumed volume for each oxide, which the added thickness mostly repeats.", "note": "This is one small glass. Its step scatters from glass to glass by 0.6 to 1.2 V, depending on the layer, so only the mean of many is a prediction. A state's shares are as the DFT code divides it among the atoms, and another division would give other shares.", "zero_of_the_shifts": "The blank only adds HfO₂ to HfO₂, which should shift nothing, yet its vacuum step lies 0.26 ± 0.05 V from that of the stack with no layer, for an unknown cause. So the zero of these shifts is unsure by about that much, and those from the blank were mostly more negative than the measured ones. This layer's mean shift is negative from the blank and positive from the stack with no layer, so the calculation doesn't show which way it moves a threshold.", "threshold_shift_of_all_cells_V": {"mean": -0.161, "standard_error": 0.064, "cells": 128, "mean_from_the_stack_with_no_layer": 0.104}, "r2SCAN": {"vacuum_step_hafnia_less_silica_eV": -0.718, "slab_gap_eV": 2.864, "highest_filled_state_shares": {"O": 0.96, "Si": 0.0, "Hf": 0.04, "Nb": 0.0, "Be": 0.0}, "lowest_empty_state_shares": {"O": 0.32, "Si": 0.01, "Hf": 0.02, "Nb": 0.66, "Be": 0.0}, "threshold_shift_V": -0.943, "largest_force_left_eV_per_angstrom": 0.069, "dopants": {"Be": {"effective_coordination_number": 2.84, "oxygen_bond_angstrom": 1.574, "share_of_its_oxygens_on_Si": 0.43, "share_of_its_oxygens_on_Hf": 0.43}, "Nb": {"effective_coordination_number": 4.49, "oxygen_bond_angstrom": 1.904, "share_of_its_oxygens_on_Si": 0.17, "share_of_its_oxygens_on_Hf": 0.62}}, "Si_O_Si_bridges": 43, "oxygens_on_one_Si": 10, "O_O_bonds": 0}, "structure_from_the_learned_potentials": {"cell_angstrom": [10.5, 10.5, 29.0], "elements": "O O O O O O Si O O O O Si O Si O O O O O O Si Si O O O Si O O Si Si O O Si O O O Si Si O O O Si O Si O Si O O O O O Si Si Si O O Si Si O Si O Si O Si O O O Si O O O Si O Hf Hf O O Hf O Hf Hf O O Hf O O Hf O O O O O Hf Hf Hf O O O O O O Hf O Hf O O O Hf O Hf O Hf Hf Hf O O Hf O O O O O O Hf O O O O O O O O Hf O O O Hf Hf O O Hf Hf O O Nb Nb Nb Nb O O O O O O O O O O O Be O O Nb O O O O Nb Be", "tags": "0111001010010010101010111001010000101100101101000110011100100100110111011222112211222222211111112221222212221112211111212111122211211221212221111111111111111111111111111", "positions_angstrom": [[5.513, 0.102, 5.44], [9.771, 0.508, 9.691], [0.202, 8.758, 17.49], [6.084, 7.148, 10.295], [1.048, 9.253, 6.203], [4.401, 6.578, 8.328], [4.376, 3.593, 9.58], [0.268, 1.223, 5.398], [6.252, 0.673, 12.461], [9.171, 1.807, 7.385], [7.974, 6.078, 5.27], [5.284, 0.951, 11.161], [6.774, 4.021, 6.249], [9.333, 6.546, 8.012], [10.169, 0.447, 12.285], [2.059, 8.61, 8.517], [9.482, 8.746, 11.069], [5.366, 3.629, 8.33], [9.327, 6.569, 9.65], [2.837, 3.448, 8.89], [5.012, 7.759, 9.251], [8.251, 4.642, 6.049], [4.394, 4.818, 10.602], [6.745, 6.333, 15.571], [5.341, 9.914, 14.732], [6.03, 10.327, 8.454], [4.247, 4.987, 6.286], [6.542, 3.72, 14.414], [10.263, 1.562, 8.537], [2.361, 8.58, 10.084], [8.074, 7.434, 7.457], [4.642, 2.486, 6.031], [9.298, 1.867, 5.764], [9.106, 3.44, 5.327], [5.492, 3.551, 17.722], [2.879, 0.58, 5.939], [6.26, 9.855, 13.424], [1.487, 6.022, 11.725], [4.71, 0.629, 7.913], [7.489, 8.835, 5.344], [3.834, 0.668, 11.857], [4.408, 0.924, 6.323], [2.018, 7.175, 10.759], [2.975, 1.987, 12.403], [7.22, 0.104, 7.4], [2.531, 5.397, 14.604], [5.75, 8.758, 8.216], [9.016, 5.047, 7.438], [2.831, 7.26, 6.382], [1.94, 2.231, 11.151], [1.437, 9.727, 10.756], [1.318, 0.357, 6.319], [1.547, 7.996, 7.109], [1.621, 3.333, 10.012], [2.444, 5.954, 13.059], [1.372, 4.697, 10.843], [7.268, 7.373, 6.024], [4.265, 6.544, 6.706], [6.11, 0.07, 10.042], [5.257, 3.793, 6.718], [1.049, 0.831, 7.856], [6.338, 7.084, 11.86], [5.643, 7.14, 6.064], [7.098, 10.354, 5.788], [5.068, 2.354, 10.416], [3.977, 8.648, 10.158], [0.276, 7.023, 7.392], [10.366, 10.112, 10.898], [5.773, 5.742, 12.655], [0.253, 2.933, 9.239], [8.124, 0.929, 5.126], [9.327, 7.136, 11.177], [3.258, 2.084, 19.408], [0.404, 1.857, 23.443], [0.405, 7.112, 23.441], [5.657, 3.01, 23.864], [3.781, 4.518, 15.06], [7.348, 3.895, 18.994], [9.159, 8.262, 23.866], [9.156, 9.697, 22.337], [1.352, 2.45, 18.553], [8.879, 4.902, 20.112], [2.15, 8.26, 23.867], [7.404, 7.114, 23.446], [7.404, 0.608, 21.856], [3.904, 0.608, 21.854], [2.155, 4.446, 22.344], [5.655, 8.262, 23.874], [9.155, 5.82, 23.815], [8.724, 0.41, 17.83], [7.248, 6.03, 18.333], [9.863, 7.284, 15.412], [10.44, 5.552, 15.768], [2.684, 2.759, 15.463], [7.433, 0.103, 19.54], [2.038, 6.453, 15.77], [7.408, 3.334, 22.05], [3.905, 5.859, 21.859], [0.408, 5.851, 21.862], [1.622, 7.252, 19.041], [0.406, 3.325, 22.052], [3.904, 7.11, 23.446], [5.652, 0.57, 23.811], [2.154, 9.695, 22.336], [2.554, 3.589, 17.396], [0.405, 8.575, 22.043], [2.158, 5.818, 23.816], [5.656, 4.451, 22.34], [3.94, 6.006, 18.205], [3.838, 0.186, 19.603], [9.676, 7.383, 19.857], [5.654, 9.698, 22.342], [9.159, 4.448, 22.343], [0.461, 9.102, 19.499], [7.052, 8.423, 18.995], [10.474, 5.306, 17.693], [3.943, 4.202, 18.969], [2.224, 9.645, 20.332], [2.153, 3.007, 23.872], [9.839, 2.786, 18.6], [3.905, 3.333, 22.055], [3.911, 3.286, 12.67], [1.919, 4.329, 19.916], [2.912, 7.471, 17.416], [1.291, 4.299, 14.757], [9.154, 0.567, 23.81], [3.906, 8.582, 22.057], [0.404, 0.601, 21.858], [4.624, 1.889, 15.433], [9.167, 9.851, 20.241], [7.404, 5.86, 21.862], [2.861, 1.043, 16.684], [1.266, 10.297, 16.671], [9.155, 3.01, 23.869], [5.653, 5.82, 23.814], [5.615, 10.036, 20.286], [7.405, 1.864, 23.439], [0.411, 5.71, 19.554], [7.404, 8.582, 22.055], [2.154, 0.565, 23.808], [3.904, 1.86, 23.44], [7.837, 6.874, 20.077], [7.966, 3.618, 16.991], [4.967, 8.188, 16.828], [9.096, 1.982, 17.002], [7.254, 5.376, 14.137], [4.312, 10.225, 16.346], [6.114, 2.793, 16.067], [2.706, 9.134, 15.772], [7.959, 6.772, 12.07], [0.968, 0.46, 18.622], [7.839, 9.809, 13.849], [3.143, 9.42, 18.078], [0.572, 1.911, 16.529], [2.217, 1.671, 13.806], [8.988, 4.948, 14.386], [10.277, 9.905, 15.282], [7.195, 1.382, 16.148], [7.228, 2.024, 19.389], [4.572, 4.523, 12.068], [10.465, 6.465, 12.109], [5.238, 0.298, 17.858], [9.366, 0.36, 13.984], [9.199, 1.947, 14.793], [5.691, 4.432, 20.123], [5.965, 8.449, 12.63], [8.004, 8.603, 16.521], [6.717, 7.606, 17.232], [9.622, 8.514, 16.259]]}, "structure_after_r2SCAN": {"cell_angstrom": [10.5, 10.5, 29.0], "elements": "O O O O O O Si O O O O Si O Si O O O O O O Si Si O O O Si O O Si Si O O Si O O O Si Si O O O Si O Si O Si O O O O O Si Si Si O O Si Si O Si O Si O Si O O O Si O O O Si O Hf Hf O O Hf O Hf Hf O O Hf O O Hf O O O O O Hf Hf Hf O O O O O O Hf O Hf O O O Hf O Hf O Hf Hf Hf O O Hf O O O O O O Hf O O O O O O O O Hf O O O Hf Hf O O Hf Hf O O Nb Nb Nb Nb O O O O O O O O O O O Be O O Nb O O O O Nb Be", "tags": "0111001010010010101010111001010000101100101101000110011100100100110111011222112211222222211111112221222212221112211111212111122211211221212221111111111111111111111111111", "positions_angstrom": [[5.513, 0.102, 5.44], [9.762, 0.47, 9.641], [0.178, 8.702, 17.3], [6.114, 7.105, 10.246], [1.048, 9.253, 6.203], [4.401, 6.578, 8.328], [4.37, 3.594, 9.576], [0.268, 1.223, 5.398], [6.236, 0.689, 12.441], [9.171, 1.807, 7.385], [7.974, 6.078, 5.27], [5.282, 0.955, 11.139], [6.774, 4.021, 6.249], [9.333, 6.546, 8.012], [10.179, 0.507, 12.19], [2.059, 8.61, 8.517], [9.498, 8.738, 11.061], [5.366, 3.629, 8.33], [9.342, 6.557, 9.646], [2.837, 3.448, 8.89], [5.024, 7.751, 9.246], [8.251, 4.642, 6.049], [4.35, 4.807, 10.61], [6.789, 6.201, 15.449], [5.376, 9.851, 14.643], [6.03, 10.327, 8.454], [4.247, 4.987, 6.286], [6.569, 3.624, 14.217], [10.263, 1.562, 8.537], [2.382, 8.578, 10.075], [8.074, 7.434, 7.457], [4.642, 2.486, 6.031], [9.298, 1.867, 5.764], [9.106, 3.44, 5.327], [5.418, 3.506, 17.55], [2.879, 0.58, 5.939], [6.288, 9.827, 13.34], [1.524, 6.01, 11.673], [4.71, 0.629, 7.913], [7.489, 8.835, 5.344], [3.82, 0.633, 11.779], [4.408, 0.924, 6.323], [2.034, 7.151, 10.691], [2.925, 1.914, 12.347], [7.22, 0.104, 7.4], [2.605, 5.358, 14.502], [5.75, 8.758, 8.216], [9.016, 5.047, 7.438], [2.831, 7.26, 6.382], [1.907, 2.181, 11.093], [1.448, 9.713, 10.748], [1.318, 0.357, 6.319], [1.547, 7.996, 7.109], [1.611, 3.318, 9.99], [2.542, 5.929, 12.958], [1.363, 4.675, 10.82], [7.268, 7.373, 6.024], [4.265, 6.544, 6.706], [6.135, 0.088, 10.031], [5.257, 3.793, 6.718], [1.049, 0.831, 7.856], [6.356, 7.048, 11.815], [5.643, 7.14, 6.064], [7.098, 10.354, 5.788], [5.079, 2.37, 10.419], [3.998, 8.642, 10.16], [0.276, 7.023, 7.392], [10.376, 10.102, 10.859], [5.771, 5.721, 12.596], [0.234, 2.94, 9.224], [8.124, 0.929, 5.126], [9.36, 7.129, 11.17], [3.219, 2.026, 19.24], [0.329, 1.767, 23.254], [0.329, 7.022, 23.252], [5.582, 2.92, 23.676], [3.853, 4.494, 14.986], [7.286, 3.836, 18.83], [9.083, 8.171, 23.677], [9.08, 9.606, 22.148], [1.309, 2.382, 18.378], [8.816, 4.841, 19.93], [2.074, 8.169, 23.678], [7.329, 7.023, 23.257], [7.329, 0.517, 21.668], [3.828, 0.517, 21.665], [2.079, 4.356, 22.155], [5.58, 8.171, 23.685], [9.08, 5.729, 23.626], [8.719, 0.306, 17.642], [7.164, 5.964, 18.175], [9.894, 7.257, 15.188], [10.473, 5.537, 15.567], [2.699, 2.718, 15.326], [7.362, 0.015, 19.348], [2.065, 6.424, 15.625], [7.333, 3.244, 21.861], [3.829, 5.768, 21.67], [0.332, 5.76, 21.673], [1.56, 7.192, 18.88], [0.331, 3.234, 21.863], [3.829, 7.019, 23.257], [5.576, 0.479, 23.622], [2.078, 9.604, 22.147], [2.501, 3.547, 17.228], [0.329, 8.484, 21.854], [2.082, 5.727, 23.627], [5.581, 4.36, 22.151], [3.892, 5.956, 18.08], [3.772, 0.124, 19.458], [9.604, 7.31, 19.66], [5.579, 9.608, 22.153], [9.083, 4.358, 22.154], [0.394, 9.041, 19.316], [7.016, 8.364, 18.796], [10.399, 5.285, 17.483], [3.886, 4.138, 18.818], [2.163, 9.56, 20.149], [2.077, 2.916, 23.683], [9.806, 2.747, 18.448], [3.83, 3.242, 21.866], [3.824, 3.234, 12.655], [1.844, 4.259, 19.733], [2.894, 7.429, 17.289], [1.361, 4.264, 14.59], [9.078, 0.477, 23.621], [3.83, 8.491, 21.868], [0.329, 0.51, 21.669], [4.605, 1.814, 15.272], [9.092, 9.774, 20.054], [7.328, 5.77, 21.673], [2.839, 1.018, 16.569], [1.239, 10.265, 16.509], [9.08, 2.919, 23.68], [5.577, 5.729, 23.625], [5.548, 9.94, 20.108], [7.33, 1.773, 23.25], [0.341, 5.647, 19.359], [7.328, 8.491, 21.866], [2.078, 0.474, 23.619], [3.828, 1.769, 23.251], [7.77, 6.821, 19.91], [7.895, 3.57, 16.837], [4.945, 8.12, 16.671], [9.025, 1.92, 16.882], [7.305, 5.279, 13.994], [4.292, 10.191, 16.208], [6.082, 2.766, 15.901], [2.7, 9.13, 15.608], [7.981, 6.74, 12.031], [0.936, 0.392, 18.465], [7.87, 9.771, 13.716], [3.122, 9.364, 17.919], [0.529, 1.85, 16.395], [2.157, 1.553, 13.729], [9.043, 4.852, 14.226], [10.291, 9.856, 15.093], [7.121, 1.33, 16.027], [7.211, 1.939, 19.13], [4.502, 4.492, 12.074], [10.512, 6.464, 12.09], [5.22, 0.235, 17.721], [9.366, 0.364, 13.872], [9.152, 1.927, 14.712], [5.627, 4.335, 19.96], [5.977, 8.441, 12.524], [8.006, 8.504, 16.332], [6.698, 7.526, 17.042], [9.618, 8.451, 16.077]]}, "run_times": ["melt and quench of 2 cells with the learned potential PET-MAD, 64 runs (169 atoms): 3,645 to 6,798 s each on 4 vCPUs (AMD EPYC).", "r²SCAN relaxation, 128 runs (169 atoms): 113 to 1,267 s each on 16 vCPUs (AMD EPYC, Intel Xeon).", "HSE06 single point, 4 runs (169 atoms): 490 to 841 s each on 16 vCPUs (AMD EPYC, Intel Xeon)."]}